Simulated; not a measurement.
{"formula": "KTlZnCl6", "space_group": "P312", "property": "orbital make-up of the electronic states", "method": {"name": "r²SCAN+rVV10, with Löwdin's projections of the states", "program": "our DFT code", "known_error": "In our tests on 61 crystals, our DFT code and VASP agreed within 0.05 eV on a centre and 1 point on a share nine times in ten, but another choice of orbitals often changes a share by 10 to 60% of itself, and typically moves a centre by 0.1 eV, or by 0.3 for an early metal's d and 0.7 for a metal's p."}, "notes": ["Our DFT code projects the states on free atoms' orbitals, made orthogonal by Löwdin's method, and our own script averages over energy, so counts and shares are approximate.", "A shell's centre is the mean energy of the middle 80% of its filled states, over all its element's atoms, and its marks are the means around their 10% and 90% points. Its count includes its share of the bonds, so a formally empty shell has one too.", "In our tests against measurement (in arXiv:1505.05245 and arXiv:2007.11150), r²SCAN put the d states of Zn and Cd 1.6 to 3.2 eV too high.", "Energies are from the valence-band top, and states are counted down to −17 eV. A shell may have gaps between its marks, so its centre is a mean and needn't be a level. Weight in a distant band can pull a mark far out, and the centre too.", "The shares of the highest filled and the lowest empty state are means over any states that are degenerate with them. Those within 0.3 eV can differ, since a flatter band nearby can outweigh that state.", "The rest of the states lies in shells that aren't named, such as most elements' outer s, or in no orbital, as between the atoms. Most metals' empty p shells aren't projected on, so their neighbours' counts and shares take in part of that weight.", "These states are calculated without spin–orbit coupling, which would split Tl 6p.", "The remaining notes are on the crystal's structure and ground state.", "The gap of a halide in r²SCAN+rVV10 is typically 25 to 35% too narrow, by our tests."], "structure": {"cell": {"a": 6.542, "c": 6.71}, "sites": [["K", "1a", 0, 0, 0], ["Tl", "1d", "1/3", "2/3", 0.5], ["Zn", "1f", "2/3", "1/3", 0.5], ["Cl", "6l", 0.3775, 0.0162, 0.7162]], "relaxed_in": "r²SCAN+rVV10", "starting_structure": "a calculated one from the Alexandria database"}, "values": {"filled_shells": {"K 3p": {"electrons_per_atom": 6.0, "centre_eV": -10.98, "lower_mark_eV": -11.0, "upper_mark_eV": -10.9}, "Tl 6s": {"electrons_per_atom": 1.0, "centre_eV": -5.61, "lower_mark_eV": -12.6, "upper_mark_eV": -4.3}, "Tl 6p": {"electrons_per_atom": 1.3, "centre_eV": null, "lower_mark_eV": null, "upper_mark_eV": -1.5}, "Zn 3d": {"electrons_per_atom": 10.0, "centre_eV": -4.59, "lower_mark_eV": -4.8, "upper_mark_eV": -3.7}, "Cl 3p": {"electrons_per_atom": 5.5, "centre_eV": -1.14, "lower_mark_eV": -3.3, "upper_mark_eV": -0.2}}, "shares_within_0.3_eV_of_the_valence_band_top_percent": {"Cl 3p": 95, "Zn 3d": 3, "the rest": 2}, "shares_within_0.3_eV_of_the_conduction_band_bottom_percent": {"Cl 3p": 48, "Tl 6s": 44, "the rest": 8}, "shares_of_the_highest_filled_state_percent": {"Cl 3p": 95, "Zn 3d": 3, "the rest": 2}, "shares_of_the_lowest_empty_state_percent": {"Tl 6s": 42, "Cl 3p": 42, "the rest": 16}}, "ground_state": {"method": "r²SCAN+rVV10", "program": "our DFT code", "energy_above_hull_meV_per_atom": 14, "magnetic_order": "none"}, "notes_on_the_results": {"notes": ["Part of Tl 6p lies far down, among the s bands, which pull its lower mark down to −13.8 eV, and can pull its centre too, which comes out at −6.78 eV, so neither is given as a value.", "The highest energy at which K 3p holds most of the states is −10.92 eV, and the next band begins 1.05 eV above that."]}, "run_times": {"this_property": ["Our DFT code, r²SCAN+rVV10 single point with density of states (9 atoms, 100 k-points, 900-point k-mesh for the density of states): 26 s on 16 vCPUs (Intel Xeon)."]}}